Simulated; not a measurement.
{"fragment": "Hf(CH3)2Cp", "formula": "HfC7H11", "abbreviations": {"Cp": "cyclopentadienyl, C5H5"}, "face": "HfN(100)", "about": "Part of a network of reactions for the thermal atomic layer deposition of HfN on itself. The slab was cut from the crystal at rev-vdW-DF2's lattice (a = 4.529 Å), and is 6.9 Å thick, with its lowest 50% of atoms held and Hf and N outermost. In rev-vdW-DF2 it had the lowest surface energy of 6 endings with the film's own formula, of 6 low-index faces that aren't polar, each in its smallest cell. In rev-vdW-DF2's tests of this slab with Cl, CO and an adatom, a finer k-mesh than the energies' moved an energy of adsorption by up to 0.02 eV (1.1%), a wider cell (where the site was the same) by 0.01 eV (0.6%), and more held layers by 0.07 eV (3.0%), where the percentages are of those energies' mean size. Its low work function can bring the program's warning of density in the vacuum, but 7.5 Å more vacuum moved the energies of NH₃, NH₂ and Br by at most 0.001 eV (0.1% of their binding). Vibrations are taken on a rigid slab, so by the reduced mass the stretch of a bond to one of its N, other than H's, can be a quarter or more too low.", "method": "Plane-wave PAW DFT. rev-vdW-DF2 made the structures and vibrations, from starts that learned potentials proposed, and r²SCAN+rVV10, optB88-vdW and RPBE are single points on those structures. optB88-vdW is close kin to rev-vdW-DF2, so their agreement shows little, and RPBE has no dispersion, so it binds large fragments too weakly. A star marks what is adsorbed. Each fragment is alone in its cell on a clean face, where a film that grows is crowded and rough. Energies are electronic, with no zero-point energy unless they say so. The slab is Hf40N40, with its lowest 40 atoms held, in a cell of 1.03 nm² by 25 Å, with a dipole correction. Its k-mesh is 2×2 shifted for structures and 3×3 for energies, which are extrapolated from a Gaussian smearing of 0.2 eV. Each energy had a search for lower electronic states. rev-vdW-DF2's also tested for a magnet, and the other methods have spin only where it found one. Free molecules and solids were relaxed in rev-vdW-DF2 too, in cells and meshes of their own, and each method has one cutoff for them and the slab. Atoms count as bonded within 1.22 times the sum of their covalent radii plus 0.1 Å, and hollows of different stacking aren't told apart. Wavenumbers are with the slab held still, so by the reduced mass the stretch of a bond to one of its atoms is too low, by up to about half where that atom is much the lighter.", "search": "The learned potential PET-MAD relaxed 112 starts, which were made by docking it at random sites. It then tried 96 changes to the lowest. Another learned potential relaxed 144 more starts. DFT relaxed 3 of the proposed structures.", "known_errors": ["Against 9 binding energies of H, O and small molecules on Ru, Rh and Ir, derived from measurements, the mean absolute error was 0.33 eV (29% of the mean size) in rev-vdW-DF2, 0.49 (43%) in r²SCAN+rVV10, 0.33 (29%) in optB88-vdW and 0.29 (25%) in RPBE. In rev-vdW-DF2, all of them were too strong. RPBE's error is mostly that of NH₃ and two alkanes, which it binds too weakly or not at all. In rev-vdW-DF2, 7 differences between them of over 0.2 eV (0.61 on average) were 25% off, and 100% had the right sign. So rev-vdW-DF2 missed our pass mark (0.2 eV and 25%, with differences under 50% off and 85% right in sign). Trends between faces are barely tested. No measured case had a halogen, a precursor or a large ligand, or was on Mo or a compound.", "In all 26 whole reactions that were checked against tabulated enthalpies (of metal halides, carbonyls and RuO₄), all four methods put the way from the gaseous precursor to the film too far uphill, by a mean 1.6 to 1.9 eV a molecule (47% to 57% of the mean size). Their spread doesn't show this error, and how it's shared among the steps is unknown.", "A random 75 early fragments were searched again, about three times as hard and from another seed. In rev-vdW-DF2 that found a state over 0.1 eV lower (3% of a mean formation energy) in 6 of them, by at most 0.8 eV. The larger ones among them had had about 50 to 65 starts on PET-MAD, where later ones have 112."], "first_starts_that_became_something_else_on_PET-MAD": {"HfH(cyclo[CCHCHCHCH])(CH3)2*": 3, "Hf(CH3)(Cp)* + CH3*": 1, "Hf(cyclo[CH(CH3)CHCHCHCH])(CH3)*": 1, "Hf(cyclo[CH2CHCHCHCHCH])(CH3)* + H*": 1}, "formation_energy_eV": {"reaction": "Hf(solid) + 7 CH4(g) → Hf(CH3)2(Cp)* + 8.5 H2(g)", "rev-vdW-DF2": 4.1, "r²SCAN+rVV10": 4.37, "optB88-vdW": 3.88, "RPBE": 6.53, "range": "2.65 eV, 56% of their mean size (0.49 eV without RPBE)", "signs": "agree"}, "in_rev-vdW-DF2": {"bonded": "Hf to 4 Hf and 1 N; C to 1 Hf (×2); H to 1 Hf (×2)", "bonds_to_the_slab_Å": {"Hf1–N(s)": [2.2], "Hf1–Hf(s)": [3.13, 3.13, 3.2, 3.21], "C2–Hf(s)": [2.49], "H3–Hf(s)": [2.22], "C6–Hf(s)": [2.49], "H8–Hf(s)": [2.23]}, "own_bonds_Å": {"Hf1–C2": 2.33, "Hf1–C6": 2.33, "Hf1–C10": 2.46, "Hf1–C12": 2.5, "C10–C12": 1.43, "Hf1–C14": 2.53, "C12–C14": 1.42, "Hf1–C16": 2.5, "C14–C16": 1.42, "Hf1–C18": 2.46, "C10–C18": 1.44, "C16–C18": 1.43}, "bader_charge_e": -0.36, "bader_charges_e": {"Hf1": 1.66, "C2": -0.59, "C6": -0.59, "C10": -0.22, "C12": -0.14, "C14": -0.14, "C16": -0.14, "C18": -0.22}, "work_function_eV": {"clean": 2.87, "with_it": 2.79}, "d_band_centre_of_the_bonded_atoms_when_clean_eV": 1.44, "largest_move_of_a_slab_atom_Å": 0.14, "wavenumbers_cm-1": "37 62 72 77 86 118 135 172 191 221 267 279 293 307 314 370 410 485 544 580 593 599 611 715 739 766 801 823 845 867 959 979 1032 1046 1093 1220 1224 1234 1316 1343 1350 1351 1398 1402 1405 1408 2743 2746 2888 2905 2966 2969 3062 3071 3120 3133 3142", "structure_Å": "Hf1 0.00 0.00 2.15; C2 -2.12 0.91 2.49; H3 -2.86 1.59 1.99; H4 -1.76 1.55 3.31; H5 -2.75 0.13 2.94; C6 1.13 2.01 2.48; H7 0.45 2.30 3.31; H8 1.30 3.00 1.98; H9 2.11 1.78 2.94; C10 1.39 -1.85 2.96; H11 2.22 -2.34 2.45; C12 1.50 -0.84 3.96; H13 2.41 -0.30 4.21; C14 0.24 -0.68 4.58; H15 0.00 0.03 5.37; C16 -0.67 -1.58 3.97; H17 -1.72 -1.69 4.22; C18 0.02 -2.32 2.97; H19 -0.35 -3.20 2.45; Hf(s) 1.01 2.03 0.00; Hf(s) 2.05 -1.03 -0.08; Hf(s) -2.04 1.02 0.00; Hf(s) -1.03 -2.06 -0.08; N(s) 0.00 0.00 -0.05"}, "run_times": ["a search for a fragment's poses with the learned potential PET-MAD (99 atoms): 601 s on 16 vCPUs (AMD EPYC).", "relaxations with a learned potential, and not DFT (99 atoms): 38 s on one shared H100.", "rev-vdW-DF2 relaxation of a slab, 4 runs (80 to 99 atoms): 41 to 651 s each on 16 vCPUs (AMD EPYC, Intel Xeon).", "rev-vdW-DF2 single point on a slab, with a search for lower electronic states, 3 runs (80 to 99 atoms): 50 to 1,063 s each on 16 vCPUs (AMD EPYC, Intel Xeon).", "r²SCAN+rVV10 single point on a slab, with a search for lower electronic states, 2 runs (80 to 99 atoms): 185 to 769 s each on 16 vCPUs (AMD EPYC, Intel Xeon).", "optB88-vdW single point on a slab, with a search for lower electronic states, 2 runs (80 to 99 atoms): 68 to 106 s each on 16 vCPUs (AMD EPYC, Intel Xeon).", "RPBE single point on a slab, with a search for lower electronic states, 2 runs (80 to 99 atoms): 60 to 77 s each on 16 vCPUs (AMD EPYC).", "rev-vdW-DF2 force constants of an adsorbate by finite differences in the DFT code, 4 runs (99 atoms): 746 to 1,771 s each on 16 vCPUs (AMD EPYC, Intel Xeon)."]}